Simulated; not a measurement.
{"formula": "C20H24N2O6", "space_group": "P-1", "property": "relaxed structure and formation energy", "method": {"name": "r²SCAN+rVV10", "program": "dft", "known_error": "On molecular and organic crystals with hydrogen in our tests, none with a Hubbard U, it put 14 formation energies 0.1 eV per atom below their measured enthalpies, and made volumes 5% too small, on average. Its competing phases and elements may have used any of our builds. Put on one zero, their energies agreed within 0.13 meV per atom in nine of ten, but about one magnetic run in fifty ended in another state."}, "notes": ["The hull is built from a list of measured and predicted phases of these elements, in the same method. Most of those were relaxed by a learned potential and then loosely by DFT, which in a few left the potential's cell as it was.", "The formation energy leaves out zero-point energy, which matters with so much hydrogen.", "The cohesive energy is relative to free atoms, and not to free molecules.", "An organic compound can lie far above the hull and still keep, since its bonds change only over high barriers.", "The groups are judged by their atoms' distances, and leave out bonds to metals.", "A label such as C1 counts that element's sites, in the structure's order.", "The formation energy is relative to graphite, H₂ molecules, O₂ molecules and N₂ molecules.", "Our list of phases has no other structure of this formula, so none was compared.", "In a crystal of molecules, the gap in r²SCAN+rVV10 was typically 35 to 45% narrower than by G₀W₀ in our tests."], "structure": {"cell": {"a": 7.36, "b": 7.685, "c": 8.922, "alpha": 89.43, "beta": 74.75, "gamma": 65.93}, "sites": [["C", "2i", 0.0105, 0.2711, 0.0624], ["C", "2i", 0.1484, 0.8054, 0.6877], ["C", "2i", 0.2419, 0.471, 0.7277], ["C", "2i", 0.268, 0.4144, 0.3148], ["C", "2i", 0.3054, 0.0904, 0.4009], ["C", "2i", 0.3223, 0.5252, 0.2038], ["C", "2i", 0.3638, 0.2146, 0.2873], ["C", "2i", 0.4311, 0.7609, 0.9657], ["C", "2i", 0.4725, 0.4406, 0.0599], ["C", "2i", 0.4836, 0.8711, 0.8533], ["H", "2i", 0.0565, 0.1204, 0.0287], ["H", "2i", 0.0689, 0.6432, 0.0182], ["H", "2i", 0.1101, 0.0966, 0.5968], ["H", "2i", 0.1482, 0.296, 0.0567], ["H", "2i", 0.1354, 0.4079, 0.7202], ["H", "2i", 0.1491, 0.4847, 0.4229], ["H", "2i", 0.2604, 0.7481, 0.5719], ["H", "2i", 0.2458, 0.6796, 0.231], ["H", "2i", 0.3296, 0.3972, 0.8079], ["H", "2i", 0.3509, 0.4487, 0.6128], ["H", "2i", 0.3138, 0.8337, 0.0743], ["H", "2i", 0.4088, 1.0261, 0.8734], ["O", "2i", 0.0504, 0.9817, 0.7255], ["O", "2i", 0.1392, 0.1873, 0.5187], ["O", "2i", 0.4005, 0.9161, 0.3845], ["N", "2i", 0.1292, 0.6743, 0.7805]], "relaxed_in": "r²SCAN+rVV10", "before_relaxation": {"source": "a measured one from the Crystallography Open Database", "space_group": "P-1", "cell": {"a": 7.666, "b": 7.774, "c": 9.099, "alpha": 88.55, "beta": 73.6, "gamma": 65.21}, "sites": [["C", "2i", 0.0089, 0.2649, 0.0689], ["C", "2i", 0.151, 0.8107, 0.6862], ["C", "2i", 0.2449, 0.4785, 0.7247], ["C", "2i", 0.2664, 0.4153, 0.3092], ["C", "2i", 0.3043, 0.0941, 0.3977], ["C", "2i", 0.3206, 0.5257, 0.1989], ["C", "2i", 0.3606, 0.2184, 0.2838], ["C", "2i", 0.4347, 0.7578, 0.9645], ["C", "2i", 0.4711, 0.441, 0.0595], ["C", "2i", 0.4874, 0.8677, 0.8535], ["H", "2i", 0.0531, 0.1317, 0.041], ["H", "2i", 0.0568, 0.6621, 0.0024], ["H", "2i", 0.1196, 0.1186, 0.5753], ["H", "2i", 0.1229, 0.2888, 0.0657], ["H", "2i", 0.1539, 0.4237, 0.7235], ["H", "2i", 0.1656, 0.4745, 0.4011], ["H", "2i", 0.2434, 0.7688, 0.5884], ["H", "2i", 0.2558, 0.6579, 0.2184], ["H", "2i", 0.3213, 0.4167, 0.7935], ["H", "2i", 0.3347, 0.4614, 0.6227], ["H", "2i", 0.3347, 0.8178, 0.0567], ["H", "2i", 0.4205, 0.9999, 0.8711], ["O", "2i", 0.0548, 0.9856, 0.7227], ["O", "2i", 0.1451, 0.1921, 0.5163], ["O", "2i", 0.3945, 0.9227, 0.3806], ["N", "2i", 0.1312, 0.6802, 0.7766]]}}, "values": {"formation_energy_eV_per_atom": -0.316, "energy_above_hull_meV_per_atom": 149, "cohesive_energy_eV_per_atom": 4.87, "band_gap_eV": 2.91, "gap_is_direct": false, "least_direct_gap_eV": 2.98, "density_g_per_cm3": 1.46, "volume_Å3_per_atom": 8.5, "magnetic_order": "none", "covalent_groups_of_non_metals_per_formula_unit": {"C3H7NO": 2, "C14H10O4": 1}, "dimensions_of_bonding": 0, "is_polar": false, "nearest_neighbours_Å": {"H–O": 1.03, "C–H": 1.08, "C–O": 1.22, "C–N": 1.33, "C–C": 1.39}, "neighbours": {"C1 and C3": "3 H at 1.09 Å and 1 N at 1.45 Å", "C2": "1 H at 1.10 Å, 1 O at 1.25 Å and 1 N at 1.33 Å (O–C–N 124°)", "C4, C6, C8 and C10": "1 H at 1.08 Å and 2 C at 1.39 to 1.41 Å (C–C–C 121°)", "C5": "2 O at 1.22 and 1.32 Å (124° apart) and 1 C at 1.49 Å", "C7 and C9": "3 C at 1.39 to 1.49 Å", "H1, H2, H4, H5, H6, H7, H8, H9, H10, H11 and H12": "1 C at 1.08 to 1.10 Å", "H3": "1 O at 1.03 Å, facing 1 O at 1.52 Å (O–H···O 174°)", "O1 and O3": "1 C at 1.22 to 1.25 Å", "O2": "1 H at 1.03 Å and 1 C at 1.32 Å", "N": "3 C (1 at 1.33 and 2 at 1.45 Å)"}, "lowest_mixture_of_other_formulas": [{"formula": "C", "share_of_atoms": 0.356}, {"formula": "NH3·H2O", "space_group": "Pbca", "share_of_atoms": 0.269, "formation_energy_eV_per_atom": -0.675}, {"formula": "H2O", "space_group": "R-3", "share_of_atoms": 0.231, "formation_energy_eV_per_atom": -1.067, "structure_is_from": "the Materials Project"}, {"formula": "CH4", "space_group": "I-43m", "share_of_atoms": 0.144, "formation_energy_eV_per_atom": -0.258, "structure_is_from": "the Materials Project"}], "energy_above_that_mixture_meV_per_atom": 149}, "measured": ["Measured at 150 K: a = 7.666 Å, b = 7.774 Å, c = 9.099 Å, α = 88.55°, β = 73.60° and γ = 65.21° (Jakobsen et al., Acta Crystallographica E, 2010; COD 2227194). The relaxed volume is 5.9% smaller. In the measured cell, the relaxed fractional coordinates put every atom but H within 0.08 Å of its measured place, and every H within 0.28 Å. A measured place of H is often rough, above all where it was found with X-rays, which hardly see H and put it too near the atom that it is bonded to."], "notes_on_the_results": {"notes": ["DFT reaches this structure both by itself and after a learned potential has taken the relaxation's first steps. No distortion of lower symmetry was looked for, except any that an order of spins or orbitals brings, so the crystal may be unstable against one.", "Its volume ends 6% smaller than in the measured structure from which it began. The calculation leaves out thermal and zero-point expansion.", "The strongest bonds, judged by their lengths, form separate C₁₄H₁₀O₄ and C₃H₇ON groups, and the shortest contact between those is H–O at 1.52 Å. Between atoms other than H it is O–O at 2.55 Å.", "No moments survive from a start with parallel spins.", "The band gap is indirect, from the zone-boundary point k = (0.5, 0, 0) to the zone-boundary point k = (0.5, 0.5, 0.5). The least direct gap lies at the zone-boundary point k = (0.5, 0.5, 0.5). Here k is in the reciprocal axes of the conventional cell."]}, "run_times": {"relaxation_and_ground_state": ["The learned potential PET-MAD, first guess at the structure, which DFT may not use (52 atoms): 31 s on 4 vCPUs (Intel Xeon).", "r²SCAN+rVV10 single point, 2 runs (52 atoms, 3×3×3 k-mesh, spin-polarised): 15 to 16 s each on 16 vCPUs (Intel Xeon).", "r²SCAN+rVV10 relaxation, 5 runs (52 atoms): from 7 s (3×3×3 k-mesh, 2 steps) to 27 s (3×3×3 k-mesh, 14 steps) on 16 vCPUs (Intel Xeon), summing to 97 s.", "r²SCAN+rVV10 single point with band energies, 3 runs (52 atoms, 3×3×3 k-mesh): from 18 s (bands at 108 k-points) to 21 s (bands at 45 k-points) on 16 vCPUs (Intel Xeon), summing to 57 s.", "Together these used 51 vCPU-minutes."]}}